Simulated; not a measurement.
{"formula": "Ba2ZnSi2O7", "space_group": "C2/c", "property": "relaxed structure and ground state", "method": {"name": "r²SCAN0", "program": "dft", "in_general": "The crystal is relaxed with density functional theory in a plane-wave PAW code, using r²SCAN0, a hybrid of r²SCAN with a quarter of exact exchange, with spin. DFT starts from a learned potential's guess (PET-MAD or PET-OMat) where that lies near the starting structure, and from the starting structure too where the guess goes far. A few collinear magnetic orders are tried wherever a moment survives, and the relaxation keeps the starting symmetry unless such an order lowers it. All this is at 0 K, for perfectly ordered crystals, without zero-point energy, spin–orbit coupling, a Hubbard U or long-range dispersion forces. Here r²SCAN relaxes each crystal first and searches its magnetic orders. r²SCAN0 then relaxes it again on a coarser k-mesh, and its energy is corrected to the usual mesh by the change that r²SCAN shows between the two. In HSE06, where we tested it, that leaves an error of about 2 meV per atom in an insulator, and up to 20 in a metal. Where both functionals give a crystal no moments and a gap of over 0.15 eV, and r²SCAN shows that the coarser mesh displaces its structure, that is corrected in the same way."}, "values": {"volume_Å3_per_atom": 14.72, "density_g_per_cm3": 4.78, "formation_energy_eV_per_atom": -3.063, "band_gap_eV": 7.07, "least_direct_gap_eV": 7.23, "magnetic_order": "none"}, "structure": {"cell": {"a": 8.401, "b": 10.704, "c": 8.413, "beta": 110.98}, "sites": [["Ba", "8f", 0.2262, 0.0424, 0.4739], ["Zn", "4e", 0, 0.7416, 0.25], ["Si", "8f", 0.114, 0.2819, 0.1371], ["O", "4e", 0, 0.3328, 0.25], ["O", "8f", 0.0288, 0.3521, 0.9559], ["O", "8f", 0.1093, 0.133, 0.132], ["O", "8f", 0.1995, 0.1576, 0.7656]], "relaxed_in": "r²SCAN0", "starting_structure": "a measured one from the Crystallography Open Database", "before_relaxation": {"space_group": "C2/c", "cell": {"a": 8.434, "b": 10.722, "c": 8.436, "beta": 111.3}, "sites": [["Ba", "8f", 0.226, 0.0427, 0.4738], ["Zn", "4e", 0, 0.7414, 0.25], ["Si", "8f", 0.114, 0.2821, 0.137], ["O", "4e", 0, 0.3332, 0.25], ["O", "8f", 0.0284, 0.3528, 0.9561], ["O", "8f", 0.1099, 0.1327, 0.1321], ["O", "8f", 0.1998, 0.1569, 0.7656]]}}, "measured": ["Measured at an unlisted temperature: a = 8.434 Å, b = 10.722 Å, c = 8.436 Å and β = 111.30° (Kaiser and Jeitschko, Zeitschrift für Kristallographie - New Crystal Structures 217, 25, 2002; COD 8100589). The relaxed volume is 0.6% smaller. In the measured cell, the relaxed fractional coordinates put every atom within 0.01 Å of its measured place."], "notes_on_the_results": {"notes": ["Relaxed Ba₂ZnSi₂O₇: space group C2/c, 24 atoms in the primitive cell, 14.72 Å³ per atom, 4.78 g/cm³", "Neighbours: Ba has 8 O at 2.68 to 2.94 Å. Zn has 4 O (2 at 1.94 and 2 at 1.96 Å) [ZnO₄ tetrahedron, angles 100 to 118°]. Si has 4 O (1 at 1.59, 2 at 1.62 and 1 at 1.66 Å) [SiO₄ tetrahedron, angles 103 to 116°]. O1 has 2 Si at 1.66 Å (142° apart) and 2 Ba at 2.94 Å. O2 and O4 have 1 Si at 1.62 Å, 1 Zn at 1.94 to 1.96 Å (Si–O–Zn 118°) and 2 Ba at 2.72 to 2.84 Å. O3 has 1 Si at 1.59 Å and 3 Ba (1 at 2.68, 1 at 2.81 and 1 at 2.86 Å). The shortest Zn–Si distance is 3.06 Å, Si–Si 3.14 Å, Ba–Si 3.37 Å and Ba–Zn 3.87 Å.", "Formation energy: −3.063 eV per atom, from bcc Ba (space group Im-3m), hcp Zn (space group P6_3/mmc), Si (space group Fd-3m) and O₂ molecules.", "Magnetism: no moments.", "r²SCAN had relaxed the crystal to 14.89 Å³ per atom.", "Band gap (r²SCAN0): 7.07 eV, indirect, from the zone-boundary point k = (0, 1, 0) to Γ. The least direct gap is 7.23 eV, at Γ. On this structure r²SCAN's gap is 4.84 eV, and its least direct gap is 4.99 eV. Here k is in the reciprocal axes of the conventional cell."]}, "run_times": {"this_calculation": ["The learned potential PET-MAD, first guess at the structure, which DFT may not use (24 atoms): 10 s on 4 vCPUs (Intel Xeon).", "r²SCAN single point, 3 runs (24 atoms): from 7 s (30 k-points, spin-polarised) to 20 s (120 k-points) on 16 vCPUs, summing to 39 s.", "r²SCAN single point (24 atoms, 12 k-points): 7 s on 4 vCPUs (AMD EPYC).", "r²SCAN relaxation (24 atoms, 30 k-points, 5 steps): 10 s on 16 vCPUs (AMD EPYC).", "r²SCAN0 relaxation (24 atoms, 12 k-points, 6 steps): 47 s on 16 vCPUs (Intel Xeon).", "r²SCAN single point with band energies (24 atoms, 30 k-points, bands at 76 k-points): 16 s on 16 vCPUs (Intel Xeon).", "r²SCAN single point with band energies (24 atoms, 30 k-points, bands at 10 k-points): 11 s on 4 vCPUs (AMD EPYC).", "r²SCAN0 single point with band energies (24 atoms, 18 k-points, bands at 1 k-point): 33 s on 16 vCPUs (Intel Xeon).", "Together these used 41 vCPU-minutes."]}}